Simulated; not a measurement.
{"formula": "SrPdP", "space_group": "Pmc2_1", "property": "electric field gradients and quadrupole couplings", "method": {"name": "r²SCAN", "program": "dft", "known_error": "In our tests on 74 crystals, 83 quadrupole couplings of various elements lay typically 10% from the measured ones, and within 25% four times in five, though small ones can be far off."}, "notes": ["The gradients are for atoms at rest. Vzz is the tensor's principal value of largest size. A coupling is the size of eQVzz/h, for the isotope's tabulated quadrupole moment Q (Stone, IAEA, INDC(NDS)-0833, 2021). A site's number counts its element's sites in the structure's order."], "caution": "Some of these results are doubtful; see the notes after them.", "values": {"sites": {"Sr1": {"Vzz_1e21_V_per_m2": -7.08, "asymmetry": 0.33, "Vzz_axis": "along a", "isotope": "87Sr", "quadrupole_coupling_size_MHz": 52.2, "highest_NQR_line_MHz": 8.62}, "Sr2": {"Vzz_1e21_V_per_m2": -3.68, "asymmetry": 0.4, "Vzz_axis": "along a", "isotope": "87Sr", "quadrupole_coupling_size_MHz": 27.1, "highest_NQR_line_MHz": 4.46}, "Pd1": {"Vzz_1e21_V_per_m2": null}, "Pd2": {"Vzz_1e21_V_per_m2": null}, "P1": {"Vzz_1e21_V_per_m2": -5.3, "asymmetry": 0.36}, "P2": {"Vzz_1e21_V_per_m2": -5.89, "asymmetry": 0.5}}}, "structure": {"cell": {"a": 4.563, "b": 8.48, "c": 6.821}, "sites": [["Sr", "2a", 0, 0.0979, 0], ["Sr", "2a", 0, 0.3749, 0.4517], ["Pd", "2b", 0.5, 0.153, 0.6872], ["Pd", "2b", 0.5, 0.3447, 0.0849], ["P", "2b", 0.5, 0.1223, 0.3245], ["P", "2b", 0.5, 0.4176, 0.7604]], "relaxed_in": "r²SCAN", "starting_structure": "a calculated one from the Alexandria database"}, "ground_state": {"method": "r²SCAN", "program": "dft", "energy_above_hull_meV_per_atom": 17, "magnetic_order": "none"}, "notes_on_the_results": {"notes": ["In 10²¹ V/m², Vzz comes out as +8.74 (asymmetry 0.77) at Pd1 and −6.79 (asymmetry 0.67) at Pd2. That isn't given as a value, since it's what is left of large parts that cancel, on which our codes have disagreed.", "The remaining notes are on the crystal's structure and ground state.", "The crystal lies 17 meV per atom above another structure of this formula, one built by analogy with a form of SrPdAs, in space group P6_3/mmc.", "In r²SCAN, a gap as narrow as this crystal's is often half the real one, or less."]}, "run_times": {"this_property": ["r²SCAN single point with electric field gradients (12 atoms, 144 k-points): 27 s on 4 vCPUs (Intel Xeon)."]}}